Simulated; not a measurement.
{"formula": "Sr2MgReO6", "space_group": "I4/m", "property": "optical response and colour of a metal", "method": {"name": "r²SCAN", "program": "dft", "known_error": "In our tests on 21 metals, its reflectance near 633 nm missed the measured one by 4 percentage points in the median, but by 19 to 28 in copper, TiN and AuAl₂, and in an earlier test by 38 in VN."}, "notes": ["The spectrum is that of independent particles, without local fields or spin–orbit coupling. The free electrons' damping isn't calculated, but taken as 0.1 eV. The transitions between bands are smeared by 0.1 eV, and their lifetimes, which would smooth peaks and dips, are left out.", "A reflectance is a flat surface's at normal incidence, and the colour is that of its mirror reflection in daylight. They and ε are means over polarisations. The film is free-standing and has that mean ε, and the sunlight is AM1.5G. The sphere is far smaller than the wavelength, and a value for a range is a mean over photon energy.", "These are the figures of the magnetic order that is given, and can change much with that order. The plasma energy and colour can be far off if the moments are false.", "The lowest plasmon is taken as the first energy at which ε₁ rises through zero with an ε₂ under 2, or under 5 if that zero is sharp. The strongest peak of energy loss can lie far higher.", "The remaining notes are on the crystal's structure and ground state.", "Without a U, r²SCAN can turn an insulating oxide or halide with moments into a metal.", "The magnetic orders were compared without spin–orbit coupling, which is strong on Re, and can change which is lowest.", "r²SCAN can give a metal moments that are too large, or that the real one lacks, and can choose the wrong order."], "caution": "The crystal's structure or ground state is in some doubt; see the notes after the results.", "structure": {"cell": {"a": 5.555, "c": 7.934}, "sites": [["Sr", "4d", 0, 0.5, 0.25], ["Mg", "2a", 0, 0, 0], ["Re", "2b", 0, 0, 0.5], ["O", "4e", 0, 0, 0.2583], ["O", "8h", 0.2299, 0.2874, 0]], "relaxed_in": "r²SCAN", "starting_structure": "a calculated one from the Materials Project"}, "values": {"unscreened_plasma_energy_of_free_electrons_eV": 1.76, "polarisation_of_plasmon_and_onset": "none, as they are those of the mean ε", "lowest_plasmon_eV": 1.0, "interband_onset_eV": null, "width_of_clear_window_above_plasmon_eV": 2.1, "reflectance_percent": {"450 nm": 18, "550 nm": 14, "633 nm": 12, "650 nm": 11}, "permittivity_at_633_nm": {"ε1": 4.1, "ε2": 0.04}, "interband_ε2": {"0.5 eV": 2.2, "0.75 eV": 0.35, "1 eV": 0.05, "1.25 eV": 0.0, "1.5 eV": 0.0, "2 eV": 0.0, "3 eV": 0.53, "5 eV": 2.6}, "colour_CIELAB": {"L*": 44, "a*": 0, "b*": -9, "C*": 9}, "sunlight_absorbed_by_an_opaque_piece_percent": 80, "daylight_through_a_10_nm_film_percent": 95, "width_of_hyperbolic_range_eV": 0.0, "absorption_of_a_small_sphere_in_water_um2_per_um3": {"400 to 700 nm": 0.39, "700 to 1350 nm": 1.1}, "mean_interband_ε2_from_800_to_2500_nm": 0.28}, "ground_state": {"method": "r²SCAN", "program": "dft", "energy_above_hull_meV_per_atom": 0, "magnetic_order": "ferromagnetic"}, "notes_on_the_results": {"notes": ["The free electrons' plasma energy is 1.76 eV (1.7 across c and 1.8 along c). With the transitions between bands, the lowest plasmon lies at 1.00 eV, where the mean ε₁ rises through zero and ε₂, with the free electrons' part, is 0.36. By axis, the lowest plasmons are: 0.98 eV across c and 1.04 eV along c.", "Up to 8 eV, the mean ε₂ of the transitions between bands has a local peak of 6.5 at 4.0 eV. It is already over 1 at 0.3 eV, the lowest energy that is looked at, so no onset is given. But it falls under 1 higher up. Counting only energies below 5 eV, it stays there longest from 0.60 eV, and that stretch ends at 3.10 eV. It stays under 1 from the plasmon up to 3.10 eV, which is a clear window of 2.10 eV.", "Between 0.5 and 5 eV, a small sphere of it in water absorbs with its most prominent peak at 0.77 eV, where its cross-section for each volume is 71 μm² per μm³ and ε is −3.2 + 0.96i for the polarisation that absorbs most. The sphere's plasmon needs ε₁ near −3.5 and a small ε₂.", "From 0.98 eV to 1.03 eV, ε₁ is negative for one polarisation and positive for another. But to count as hyperbolic it has to be larger in size than ε₂ in both, and no such range is 0.05 eV wide. Within that stretch it comes nearest at 1.01 eV, where ε is 0.33 + 0.34i across c and −0.27 + 0.35i along c.", "The remaining notes are on the crystal's structure and ground state.", "The Re ions lie on a symmetry axis and, by a rough count from the net moment, may have their d level partly filled. Uniform strains that split it led to no clearly lower state, but no run started from a Jahn–Teller distortion that alternates from ion to ion. So r²SCAN could have missed a gap that needs such a distortion, or an order of the orbitals or charges."]}, "run_times": {"this_property": ["r²SCAN single point with independent-particle optics (10 atoms, 1,024 k-points, 55 empty bands, spin-polarised): 15 min on 16 vCPUs (AMD EPYC)."]}}